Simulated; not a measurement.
{"formula": "NiPa2O6", "space_group": "Pnnm", "property": "band gap", "method": {"name": "HSE06, without phonons or spin–orbit coupling, but for the values that name the coupling", "program": "dft", "known_error": "In our tests on 44 magnetic insulators of 3d metals, HSE06 missed the measured gap, mostly an edge of absorption, by 0.7 eV on average, and was usually too wide."}, "notes": ["Whether the gap is direct is judged in the zone of the magnetic cell, which is twice as large as the crystal's primitive cell and folds its bands.", "Excitations within a partly filled d shell can absorb light far below this gap.", "That is with the moments along c, and is only an estimate, since a magnet's band edges may be other states in the two methods.", "The remaining notes are on the crystal's structure and ground state.", "Few compounds of Pa have been made, so a missing competing phase is likelier than usual.", "r²SCAN+U can choose the wrong magnetic order, or give one to a crystal that really has none."], "caution": "The crystal's structure or ground state is in some doubt; see the notes after the results.", "values": {"band_gap_eV": 4.54, "gap_type": "indirect, but nearly direct", "least_direct_gap_eV": 4.56, "band_gap_with_spin_orbit_eV": 4.24, "sizes_of_the_largest_moments_within_atomic_spheres_μB": {"Ni": 1.71}}, "structure": {"cell": {"a": 5.391, "b": 5.474, "c": 9.049}, "sites": [["Ni", "2a", 0, 0, 0], ["Pa", "4f", 0, 0.5, 0.1941], ["O", "4g", 0.1763, 0.3347, 0], ["O", "8h", 0.2172, 0.8402, 0.1675]], "relaxed_in": "r²SCAN+U (U = 2.4 eV on Ni)", "starting_structure": "a calculated one from the Alexandria database"}, "ground_state": {"method": "r²SCAN+U", "program": "dft", "energy_above_hull_meV_per_atom": 84, "band_gap_eV": 3.12, "band_gap_with_spin_orbit_eV": 2.82, "magnetic_order": "antiferromagnetic"}, "notes_on_the_results": {"notes": ["The gap with spin–orbit coupling is HSE06's, less the 0.30 eV that the coupling takes from the gap in r²SCAN+U on this structure.", "The remaining notes are on the crystal's structure and ground state.", "The ground state's band edges weren't searched for again with spin–orbit coupling, so its gap with that may be too wide."]}, "run_times": {"this_property": ["HSE06 single point with band energies (36 atoms, 12 k-points, bands at 6 k-points, spin-polarised): 18 min on 16 vCPUs (Intel Xeon)."]}}